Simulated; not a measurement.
{"formula": "BaRhAuSb2", "space_group": "P4/nmm", "property": "Bader charges", "method": {"name": "r²SCAN+rVV10, with Bader's analysis of the density", "program": "our DFT code", "known_error": "In our tests on over 100 crystals, our DFT code's and VASP's mean charges of an element differed by 0.01 e in the median, and by about 0.3 e at most, in perchlorates, where our DFT code's match a calculation with all the electrons."}, "notes": ["Sites are numbered by element in the order of the structure's list, and are given only where an element's atoms differ by 0.05 e or more.", "A Bader charge is not an oxidation state: in a salt it's usually smaller, and in an alloy it also counts how the atoms share the space.", "Our own script averages the atoms' charges, and gives any maximum of the density on a bond between two like atoms of a non-metal or metalloid to those atoms.", "Electrons between the atoms, as in an electride, count as an atom's unless the density has a maximum there.", "The values leave out spin–orbit coupling."], "values": {"mean_charges_e": {"Ba": 1.28, "Rh": -0.77, "Au": -0.61, "Sb": 0.05}, "charges_of_unlike_sites_e": {"Sb1": 0.1, "Sb2": 0.0}, "mean_basin_volumes_Å3": {"Ba": 25.2, "Rh": 21.9, "Au": 24.7, "Sb": 24.8}}, "structure": {"origin_choice": 2, "cell": {"a": 4.777, "c": 10.644}, "sites": [["Ba", "2c", 0.25, 0.25, 0.2466], ["Rh", "2c", 0.25, 0.25, 0.6085], ["Au", "2a", 0.75, 0.25, 0], ["Sb", "2b", 0.75, 0.25, 0.5], ["Sb", "2c", 0.25, 0.25, 0.8544]], "relaxed_in": "r²SCAN+rVV10", "starting_structure": "a calculated one from the Open Quantum Materials Database"}, "ground_state": {"method": "r²SCAN+rVV10", "program": "our DFT code", "energy_above_hull_meV_per_atom": 71, "magnetic_order": "none"}, "notes_on_the_results": {"notes": ["The remaining notes are on the crystal's structure and ground state.", "The crystal's relaxation began in space group P2_1/m with 10 atoms in the primitive cell, and ended within 0.03 Å of the higher symmetry of space group P4/nmm."]}, "run_times": {"this_property": ["Our DFT code, r²SCAN+rVV10 single point with Bader charges (10 atoms, 384 k-points): 34 s on 16 vCPUs (Intel Xeon)."]}}